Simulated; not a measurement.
{"formula": "Ca2Pt4Ga3", "space_group": "Cmce", "property": "electric field gradients and quadrupole couplings", "method": {"name": "r²SCAN", "program": "dft", "known_error": "These runs use's own PAW data, which differ from the ground state's."}, "notes": ["The gradients are for atoms at rest. Vzz is the tensor's principal value of largest size. A coupling is the size of eQVzz/h, for the isotope's tabulated quadrupole moment Q (Stone, IAEA, INDC(NDS)-0833, 2021). A site's number counts its element's sites in the structure's order.", "Spin–orbit coupling is left out, which can move the gradients at and beside Pt. In our tests it moved some heavy elements' by next to nothing, and Bi's in Bi₂Se₃ by over half."], "caution": "Some of these results are doubtful; see the notes after them.", "structure": {"cell": {"a": 5.669, "b": 15.222, "c": 7.442}, "sites": [["Ca", "8f", 0, 0.1042, 0.4088], ["Pt", "8e", 0.25, 0.4346, 0.25], ["Pt", "8f", 0, 0.1809, 0.0226], ["Ga", "4a", 0, 0, 0], ["Ga", "8e", 0.25, 0.2666, 0.25]], "relaxed_in": "r²SCAN", "starting_structure": "a calculated one from the Alexandria database"}, "values": {"sites": {"Ca": {"Vzz_1e21_V_per_m2": 1.05, "asymmetry": 0.35, "isotope": "43Ca", "quadrupole_coupling_size_MHz": 1.04, "highest_NQR_line_MHz": 0.22}, "Pt1": {"Vzz_1e21_V_per_m2": 18.0, "asymmetry": 0.84, "Vzz_axis": "at 62° to its shortest bond (to Ga)"}, "Pt2": {"Vzz_1e21_V_per_m2": -13.5, "asymmetry": 0.64, "Vzz_axis": "at 34° to its shortest bond (to Ga)"}, "Ga1": {"Vzz_1e21_V_per_m2": 7.97, "asymmetry": 0.82, "isotope": "69Ga", "quadrupole_coupling_size_MHz": 33.0, "highest_NQR_line_MHz": 18.2}, "Ga2": {"Vzz_1e21_V_per_m2": 5.28, "asymmetry": 0.38, "isotope": "69Ga", "quadrupole_coupling_size_MHz": 21.8, "highest_NQR_line_MHz": 11.2}}}, "ground_state": {"method": "r²SCAN", "program": "dft", "energy_above_hull_meV_per_atom": 6, "magnetic_order": "none"}, "notes_on_the_results": {"notes": ["By Löwdin's projections in the DFT code, Pt1's d orbitals hold 9.07 electrons, and dxy + dx²−y² − (dxz + dyz)/2 − dz² is −0.08, with z along the axis of Vzz; Pt2's d orbitals hold 9.06 electrons, and dxy + dx²−y² − (dxz + dyz)/2 − dz² is +0.12, with z along the axis of Vzz. These counts move charge from anions to cations, so they compare only between sites with like neighbours, and to about 0.03 electron. A positive imbalance makes Vzz more positive, but uneven p orbitals, which aren't counted, often outweigh it.", "The gradient at Pt1 and Pt2 is what is left of large parts that cancel.", "At Ca, Ga1 and Ga2, a coarser mesh of k-points may change the gradient by up to a quarter, or by 0.04 × 10²¹ V/m² where it is small.", "We haven't compared a gradient at Pt1 and Pt2 with measurement, so the known error doesn't cover it.", "Where the asymmetry is near 1, Vzz's sign and axis say little."]}, "run_times": {"this_property": ["r²SCAN single point with electric field gradients (18 atoms, 672 k-points): 2.5 min on 4 vCPUs (Intel Xeon).", "r²SCAN single point with electric field gradients on a coarser k-mesh as a check (18 atoms, 320 k-points): 78 s on 4 vCPUs (Intel Xeon).", "r²SCAN single point (18 atoms, 320 k-points): 33 s on 16 vCPUs (AMD EPYC).", "Together these used 24 vCPU-minutes."]}}